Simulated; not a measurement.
{"material": "bilayer In₂Te₅", "family": "van der Waals bilayers", "design": {"layer": "In2Te5"}, "joint": "bilayer In₂Te₅", "method": "Two layers in vacuum, at 0 K, with their atoms and lattice relaxed in r²SCAN+rVV10 (PAW, 500 eV, and 700 eV for the lattice). They are also pressed up to 1.2 Å closer and relaxed again, and the lower minimum is kept. Stiffnesses are those between the layers' centres of mass, with each plane of atoms free to move as a whole, and that for shear is the mean of two directions. The parted layers keep the joint's lattice. Where a crystal has two unlike gaps that alternate, only one is calculated. Band gaps are found on a k-mesh, where any spin–orbit shift is r²SCAN's, and any shift to HSE06 is interpolated from a mesh that may be coarser. Energies and forces have no spin–orbit coupling or dipole correction. No other stacking, magnetic order or charge-density wave is sought.", "check_against_measurements": {"summary": "Against the shear modes of few-layer graphene, hBN and 18 stacks of chalcogenides, measured by Raman scattering or pump and probe, the mean shear stiffness was 38% off in a change between two of them, and it met the check's bar only without Bi₂Te₃ (Zhao et al., 2014), which had been set aside beforehand. It was too low in every case, and by 26 to 62% in the tellurides, among them MnBi₂Te₄ (Bartram et al., 2022), the only magnet or ternary, and one crystal's softer direction was threefold off (Froehlicher et al., 2017). Against breathing modes the normal stiffness was too low in 17 of 20 crystals, and most of its error is from Bi₂Te₃ and MnBi₂Te₄, whose measurements others contradict. The gap was 0.15 Å wider on average than 26 bulk crystals' (Crystallography Open Database), or 0.08 Å without the four whose outermost atoms are pnictogens. The work of separation missed its bar, and at 0.19 J/m² off in a change did no better than predicting none.", "properties": {"shear stiffness": {"bar": "met", "least_change_taken_as_resolved": "40%"}, "normal stiffness": {"bar": "missed, with an error in a change of 76% on all 20 crystals, against a bar of 28%, and 104% for predicting no change", "least_change_taken_as_resolved": "80%"}, "gap between the layers": {"bar": "missed, with an error in a change of 0.33 Å, against a bar of 0.15, and 0.64 for predicting no change", "least_change_taken_as_resolved": "0.35 Å"}}, "failed": {"work of separation": "an error in a change of 0.19 J/m², against a bar of 0.10 and 0.19 for predicting no change"}}, "start": "The layers began as they lie in a library's structure of the crystal, which a learned potential had relaxed. Their gap began at 3.05 Å. Once relaxed, they were pressed 1.1 Å closer and relaxed again, which led to the same energy, within 0.002 J/m².", "spins": "The calculation has no spin polarisation.", "k_mesh": [13, 7], "values": {"normal_stiffness_GPa_per_nm": 43.1, "breathing_mode_per_cm": 24.4, "breathing_mode_share_of_rigid_motion": 0.97, "shear_stiffness_GPa_per_nm": 9.2, "shear_modes_per_cm": [7.5, 13.8], "gap_between_outermost_nuclei_angstrom": 2.777, "nearest_atoms": "Te–Te", "nearest_distance_angstrom": 3.96, "work_of_separation_J_per_m2": 0.286, "rigid_pull_angstrom_and_J_per_m2": [[-0.3585, 0.0406], [-0.1785, 0.0086], [0.0015, 0.0], [0.1815, 0.0065], [0.3615, 0.0221], [0.5415, 0.0428], [0.7215, 0.0655], [0.9015, 0.0885], [1.0815, 0.1106]], "one_layer_as_it_lies_in_the_joint": {"method": "HSE06 plus r²SCAN's spin–orbit shift", "band_gap_eV": 1.72}, "bilayer": {"method": "HSE06 plus r²SCAN's spin–orbit shift", "band_gap_eV": 1.46}}, "structure_before_relaxing": {"lattice_angstrom": [[4.4052, 0.0, 0.0], [-2.2026, 8.5762, 0.0], [0.0, 0.0, 25.92]], "symbols": ["In", "Te", "Te", "Te", "In", "Te", "Te", "In", "Te", "Te", "Te", "In", "Te", "Te"], "positions_angstrom": [[0.013, 6.613, 10.559], [2.217, 8.364, 11.164], [0.013, 6.842, 7.66], [0.024, 3.979, 11.434], [0.013, 0.019, 8.257], [2.214, 3.32, 9.43], [0.023, 2.659, 7.399], [2.29, 1.963, 17.646], [2.291, 1.734, 14.746], [0.089, 0.212, 18.25], [2.301, 4.597, 18.521], [-2.115, 8.558, 15.343], [0.086, 5.256, 16.516], [2.301, 5.917, 14.486]], "layer": [0, 0, 0, 0, 0, 0, 0, 1, 1, 1, 1, 1, 1, 1]}, "structure": {"lattice_angstrom": [[4.3081, -0.0003, 0.0], [-2.1546, 8.3042, 0.0], [0.0, 0.0, 25.92]], "symbols": ["In", "Te", "Te", "Te", "In", "Te", "Te", "In", "Te", "Te", "Te", "In", "Te", "Te"], "positions_angstrom": [[0.039, 6.374, 10.678], [2.195, 8.133, 11.267], [0.04, 6.626, 7.809], [0.051, 3.783, 11.583], [0.04, 0.074, 8.396], [2.187, 3.212, 9.514], [0.051, 2.636, 7.437], [2.214, 1.93, 17.477], [2.215, 1.693, 14.604], [0.061, 0.196, 18.105], [2.221, 4.481, 18.482], [-2.094, 8.257, 15.232], [0.055, 5.08, 16.428], [2.221, 5.653, 14.36]], "layer": [0, 0, 0, 0, 0, 0, 0, 1, 1, 1, 1, 1, 1, 1]}, "run_times": ["r²SCAN+rVV10 relaxation of the lattice in the DFT code, 2 runs (14 atoms): 572 to 717 s each on 16 vCPUs (AMD EPYC).", "r²SCAN+rVV10 relaxation, 3 runs (7 to 14 atoms): 46 to 182 s each on 16 vCPUs (AMD EPYC, Intel Xeon).", "r²SCAN+rVV10 single points, 9 runs (14 atoms): 93 to 1,344 s each on 16 vCPUs (AMD EPYC, Intel Xeon).", "r²SCAN+rVV10 band edges, 4 runs (7 to 14 atoms): 22 to 40 s each on 16 vCPUs (AMD EPYC).", "r²SCAN spin–orbit band edges (7 atoms): 192 s on 16 vCPUs (AMD EPYC).", "HSE06 band edges, 2 runs (7 to 14 atoms): 277 to 371 s each on 16 vCPUs (AMD EPYC).", "r²SCAN spin–orbit band edges (14 atoms): 328 s on 60 vCPUs (Intel Xeon)."]}